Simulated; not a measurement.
{"material": "amorphous Ge₂₁As₁₈Te₄₇Se₁₄", "nominal_atomic_percent": {"As": 18.0, "Ge": 21.0, "Se": 14.0, "Te": 47.0}, "how_its_cells_were_made": "A learned potential (a NEP) cooled 6 melts of about 100 atoms (starting temperature 1200 K) at 0.7 K/ps, under 0.3 GPa, and another, PET-MAD, annealed them. VASP, in r²SCAN+rVV10 without spin, then relaxed each glass's atoms and volume at 0 K. The melts were cooled under a load, which was chosen to bring six trial glasses near their measured densities. So fast a quench leaves more disorder than a real glass has, and the composition may really crystallise or unmix.", "cell": "Number 4 of 6. One cell's values scatter about the glass's.", "atoms_in_the_cell": {"As": 18, "Ge": 21, "Se": 14, "Te": 47}, "structure": {"method": "A learned potential's quench, last relaxed in r²SCAN+rVV10 by our DFT code.", "cubic_cell_side_angstrom": 14.75, "positions_angstrom": {"As": [[10.13, 4.16, 8.28], [5.93, 2.03, 4.32], [10.3, 7.93, 10.08], [12.01, 0.47, 11.06], [8.76, 7.38, 1.81], [12.52, 9.46, 6.37], [6.5, 7.85, 13.56], [13.46, 7.42, 1.16], [3.4, 4.05, 6.62], [0.42, 11.7, 0.46], [9.98, 13.37, 1.74], [1.84, 2.63, 13.78], [9.86, 1.91, 9.33], [1.48, 9.15, 10.93], [2.51, 2.37, 4.94], [14.38, 8.1, 12.29], [4.51, 3.26, 11.57], [7.05, 3.63, 5.88]], "Ge": [[9.41, 8.06, 7.8], [13.63, 3.36, 10.42], [12.91, 10.59, 9.97], [11.6, 4.61, 0.5], [8.87, 14.18, 12.77], [3.57, 7.89, 6.05], [7.81, 2.56, 10.51], [4.78, 10.8, 7.74], [7.81, 10.87, 0.57], [1.52, 5.7, 14.49], [6.85, 14.55, 4.8], [6.0, 7.34, 6.06], [12.47, 12.68, 7.62], [9.24, 2.52, 2.97], [1.24, 0.56, 0.18], [10.34, 8.36, 0.15], [3.94, 11.63, 5.37], [4.1, 11.26, 11.3], [10.32, 5.33, 10.58], [2.79, 4.41, 10.22], [3.58, 7.79, 11.05]], "Se": [[3.17, 1.37, 12.2], [6.96, 2.41, 2.21], [10.97, 11.85, 9.36], [3.07, 14.61, 1.54], [0.75, 8.1, 14.71], [2.77, 9.34, 7.71], [7.96, 4.85, 11.19], [14.47, 11.66, 8.5], [3.94, 6.25, 9.28], [7.97, 1.66, 12.74], [5.4, 9.33, 10.69], [2.37, 10.47, 12.72], [1.88, 3.25, 8.35], [2.12, 5.96, 5.85]], "Te": [[9.19, 11.08, 2.79], [14.71, 9.24, 4.87], [5.71, 9.37, 0.83], [1.68, 13.0, 5.15], [4.15, 6.57, 13.31], [11.51, 13.71, 13.17], [10.93, 7.48, 5.73], [8.45, 10.45, 7.33], [12.19, 9.66, 1.49], [0.55, 5.11, 11.45], [7.1, 9.53, 5.13], [0.29, 13.51, 13.3], [10.32, 2.32, 0.57], [13.14, 10.48, 12.56], [9.15, 10.02, 13.25], [7.49, 5.8, 0.17], [6.23, 5.49, 4.22], [13.39, 0.93, 4.73], [5.4, 13.0, 12.72], [2.72, 5.18, 2.11], [12.61, 0.52, 7.52], [10.71, 5.85, 2.61], [5.47, 12.84, 3.45], [5.48, 2.04, 9.46], [12.84, 7.99, 9.46], [13.78, 0.93, 1.52], [2.99, 12.1, 1.0], [12.73, 4.21, 8.07], [11.77, 11.76, 5.29], [9.37, 0.06, 7.51], [7.26, 6.58, 8.17], [13.87, 12.95, 2.34], [2.4, 0.39, 6.72], [11.62, 2.95, 12.05], [14.14, 4.22, 1.04], [14.63, 0.94, 10.84], [11.29, 6.44, 13.34], [9.51, 14.72, 4.0], [3.87, 3.09, 0.72], [6.58, 14.15, 7.33], [7.61, 13.54, 0.38], [0.0, 3.25, 5.0], [14.55, 6.89, 3.51], [3.34, 12.59, 9.26], [7.57, 12.79, 10.97], [3.35, 9.44, 3.9], [9.65, 3.57, 5.5]]}}, "density": {"method": "The volume that VASP's r²SCAN+rVV10 gave after the learned potential's quench.", "known_error": "It was about 4% under the measured density in 32 chalcogenide glasses and films.", "g_per_cm3": 5.16}, "thermal_conductivity": {"method": "Calculated by the harmonic theory of Allen and Feldman, in r²SCAN+rVV10 without spin, by our plane-wave PAW DFT code. That relaxed the cell's atoms again at its volume, to 0.003 eV/Å, and found its force constants by perturbation theory, at 300 eV and Γ. They were interpolated to 4×4×4 wavevectors, with the long-ranged forces of the Born charges. A mode's diffusivity sums its couplings to the others by the heat flux, and we gave that sum's delta function a Gaussian's standard deviation of 0.32 meV, which is four spacings of the lower half of the modes. The modes have Bose–Einstein statistics, and the structure is frozen at every temperature. Anharmonicity, the long free paths of sound waves, any electrons' heat and a film's interfaces are left out.", "known_error": "It usually reads low, and it failed its check on changes. For about 35 chalcogenide glasses and films at room temperature, it gave a median of about 0.75 of the measured value, and 0.6 to 1.15 for eight in ten. Most bulk selenides read about 0.7, as did Ge₂Sb₂Te₅, the best-measured film, while one laboratory's films and two Te-rich glasses mostly read high. It followed the changes among bulk Ge–Ga–Se glasses, but among like tellurides it did worse than assuming none. Other temperatures are unchecked, and many such glasses soften or crystallise below 600 K.", "at_300_k_w_per_m_k": 0.135, "along_x_y_and_z_at_300_k_w_per_m_k": [0.133, 0.145, 0.127], "by_temperature_w_per_m_k": {"100 K": 0.126, "150 K": 0.131, "200 K": 0.133, "250 K": 0.134, "300 K": 0.135, "400 K": 0.135, "500 K": 0.136, "600 K": 0.136}}, "dielectric_response": {"method": "Perturbation theory in r²SCAN+rVV10 by our DFT code, on one shifted k-point, with the ions' part from the harmonic modes at Γ. One soft mode can dominate that part in a cell.", "known_error": "These weren't checked against measurements, and defect levels in a quenched cell's gap can inflate them. In 99 chalcogenide cells the electronic constant was a median 6% above that of a method in VASP, and the static one 9%. In this cell, the program warned that the k-points may be too few for this response.", "electronic_dielectric_constant": 14.1, "static_dielectric_constant": 24.6, "mean_born_charges_e": {"As": 0.75, "Ge": 2.13, "Se": -1.64, "Te": -0.75}}, "run_times": ["r²SCAN+rVV10 relaxation, perturbation theory with a field and Allen–Feldman sums in our DFT code (100 atoms): 1,211 s on 16 vCPUs (AMD EPYC)."]}